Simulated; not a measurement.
{"formula": "Co2Mn3Cr(PO4)6", "space_group": "P1", "property": "magnetic ground state among collinear orders", "method": {"name": "r²SCAN+U (U = 2.3 eV on Co, 1.7 eV on Mn and 1 eV on Cr)", "program": "dft", "known_error": "On oxides and halides with a U in our tests, it told rightly whether a magnet has a net moment or is an antiferromagnet in 158 of 184, missed measured ordered moments by 0.3 μB on average, and gave an order to 10 of 11 that really have none. Its competing phases and elements may have used any of our builds. Put on one zero, their energies agreed within 0.13 meV per atom in nine of ten, but about one magnetic run in fifty ended in another state."}, "notes": ["The moments are spins alone, and a site's is that within a sphere whose radius is about 0.4 of its atom's shortest bond.", "A label such as Co1 counts that element's sites, in the structure's order.", "In our tests on oxides, the gap in r²SCAN with a U missed measured ones by 0.5 eV on average, and was about as often too wide as too narrow.", "With a U, an order of the d orbitals can distort a crystal far more than it really does."], "caution": "Some of these results are doubtful; see the notes after them.", "structure": {"cell": {"a": 8.292, "b": 8.364, "c": 8.408, "alpha": 119.55, "beta": 90.29, "gamma": 119.17}, "sites": [["Co", "1a", 0, 0, 0], ["Co", "1a", 0.4962, 0.9946, 0.4944], ["Mn", "1a", 0.134, 0.7083, 0.8524], ["Mn", "1a", 0.6393, 0.7129, 0.3552], ["Mn", "1a", 0.8541, 0.2791, 0.137], ["Cr", "1a", 0.3561, 0.2771, 0.6365], ["P", "1a", 0.0361, 0.7812, 0.5322], ["P", "1a", 0.2467, 0.4953, 0.0376], ["P", "1a", 0.4594, 0.2145, 0.25], ["P", "1a", 0.5385, 0.7895, 0.7478], ["P", "1a", 0.7462, 0.496, 0.9579], ["P", "1a", 0.9488, 0.1984, 0.4491], ["O", "1a", 0.0437, 0.8098, 0.7293], ["O", "1a", 0.0783, 0.3148, 0.057], ["O", "1a", 0.1119, 0.1749, 0.4821], ["O", "1a", 0.1937, 0.6312, 0.0093], ["O", "1a", 0.2374, 0.9592, 0.55], ["O", "1a", 0.2614, 0.0536, 0.0927], ["O", "1a", 0.3025, 0.3665, 0.8779], ["O", "1a", 0.3767, 0.8177, 0.8029], ["O", "1a", 0.4081, 0.6693, 0.2398], ["O", "1a", 0.4477, 0.1721, 0.4102], ["O", "1a", 0.507, 0.5744, 0.6945], ["O", "1a", 0.513, 0.4485, 0.3315], ["O", "1a", 0.5618, 0.8274, 0.5818], ["O", "1a", 0.5859, 0.3138, 0.7603], ["O", "1a", 0.6153, 0.1806, 0.1746], ["O", "1a", 0.6757, 0.6091, 0.1168], ["O", "1a", 0.7406, 0.9757, 0.9129], ["O", "1a", 0.7446, 0.0059, 0.4196], ["O", "1a", 0.8169, 0.377, 0.9962], ["O", "1a", 0.8808, 0.818, 0.4954], ["O", "1a", 0.9113, 0.6853, 0.9492], ["O", "1a", 0.9334, 0.168, 0.2487], ["O", "1a", 0.9673, 0.4049, 0.6042], ["O", "1a", 0.9942, 0.5571, 0.371]], "relaxed_in": "r²SCAN+U (U = 2.3 eV on Co, 1.7 eV on Mn and 1 eV on Cr)", "starting_structure": "a calculated one from the Materials Project"}, "values": {"magnetic_order": "ferrimagnetic", "kind_of_order_is_decided_in_this_method": false, "net_moment_μB_per_formula_unit": 7.0, "magnetisation_T": 0.19, "site_moments_μB": {"Co1": 2.64, "Co2": 2.66, "Mn1": 3.29, "Mn2": 2.56, "Mn3": -2.52, "Cr": -2.38, "O12": 0.03, "O23": 0.03, "O2": 0.04, "O22": 0.04, "O17": 0.05, "O6": 0.06}, "list_of_orders": [{"order": "the ground state's order (spins opposed in all of the Co2–Cr pairs at 2.87 Å, none of the Co2–Mn2 pairs at 2.89 Å, all of the Co1–Mn3 pairs at 2.89 Å and none of the Co1–Mn1 pairs at 2.90 Å)", "energy_meV_per_magnetic_atom": -4.2}, {"order": "spins opposed in all of the Co2–Cr pairs at 2.87 Å, none of the Co2–Mn2 pairs at 2.89 Å, none of the Co1–Mn3 pairs at 2.89 Å and all of the Co1–Mn1 pairs at 2.90 Å", "energy_meV_per_magnetic_atom": -3.8}, {"order": "spins opposed in none of the Co2–Cr pairs at 2.87 Å, all of the Co2–Mn2 pairs at 2.89 Å, none of the Co1–Mn3 pairs at 2.89 Å and all of the Co1–Mn1 pairs at 2.90 Å", "energy_meV_per_magnetic_atom": -3.3}, {"order": "parallel spins", "energy_meV_per_magnetic_atom": 0}, {"order": "Co and Mn opposed to Cr (spins opposed in all of the Co2–Cr pairs at 2.87 Å, none of the Co2–Mn2 pairs at 2.89 Å, none of the Co1–Mn3 pairs at 2.89 Å and none of the Co1–Mn1 pairs at 2.90 Å)", "energy_meV_per_magnetic_atom": 1.0}, {"order": "Co opposed to Mn and Cr (spins opposed in all of the Co2–Cr pairs at 2.87 Å, all of the Co2–Mn2 pairs at 2.89 Å, all of the Co1–Mn3 pairs at 2.89 Å and all of the Co1–Mn1 pairs at 2.90 Å)", "energy_meV_per_magnetic_atom": 1.3}, {"order": "Co and Cr opposed to Mn (spins opposed in none of the Co2–Cr pairs at 2.87 Å, all of the Co2–Mn2 pairs at 2.89 Å, all of the Co1–Mn3 pairs at 2.89 Å and all of the Co1–Mn1 pairs at 2.90 Å)", "energy_meV_per_magnetic_atom": 2.7}]}, "ground_state": {"method": "r²SCAN+U", "program": "dft", "energy_above_hull_meV_per_atom": 24}, "notes_on_the_results": {"notes": ["By their coarse meshes of k-points, the list's energies can be several meV off.", "The crystal's relaxation began in space group R3 with 36 atoms in the primitive cell, and didn't keep that symmetry.", "The magnetic order is undecided, since the lowest states are too close to rank with confidence. One of them has a net moment of 1.0 μB per formula unit, and the values are for another. Spins are opposed in all of the Co2–Cr pairs at 2.88 Å and in none of the Co2–Mn2 pairs at 2.89 Å.", "This is the lowest state found from 46 collinear starts. The list's distances and energies, per Co or Mn or Cr atom, are from rougher runs with fewer k-points, on the structure relaxed from parallel spins. With the two compared states relaxed and with the full k-points, this state lies 4.4 meV per Co or Mn or Cr atom below parallel spins. In rougher runs, whose k-points may differ, another magnetic order lies only 2.3 meV per Co or Mn or Cr atom above the one that is given, and has a gap in r²SCAN+U that is about 0.3 eV wider. The list leaves out further states, from −1.9 up.", "The electrons with a U may settle in several states, and this is the lowest that a search found in this cell. The orbitals with a U have less symmetry than the starting structure, and the atoms were free to follow. A run that starts from free atoms' orbitals, with high parallel spins, ends instead in a metal. That lies 58 meV per atom above the lowest state that a search of the orbitals finds, with both on a starting guess that a learned potential had relaxed and DFT hadn't."]}}